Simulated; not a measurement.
{"formula": "Mg2Hg2SF6", "space_group": "Fd-3m", "property": "refractive index and optical absorption", "method": {"name": "r²SCAN by independent particles, moved to HSE06's gap, without excitons, local fields, phonons or spin–orbit coupling", "program": "dft", "known_error": "In our tests on 54 crystals with direct gaps over 1.2 eV, it missed the refractive index measured below the gap by 3% on average, while Abbe numbers were about a quarter too high, and absorption near the edge was often only half the measured."}, "notes": ["If p, d or f levels of Hg form a band edge, spin–orbit coupling mixes them, which can brighten a weak or forbidden transition, though not one that parity forbids.", "The remaining notes are on the crystal's structure and ground state.", "The gap of a halide in r²SCAN is typically 25 to 35% too narrow, by our tests.", "With spin–orbit coupling a gap in r²SCAN is usually too narrow, so it needn't be nearer the real one than the gap without."], "caution": "Some of these results are doubtful; see the notes after them.", "values": {"refractive_index_at_long_wavelengths": 1.8, "electronic_permittivity": 3.24, "refractive_index_at_589_nm": 1.83, "abbe_number": 33, "onset_of_direct_absorption_at_1_per_μm_eV": 5.15, "onset_above_band_gap_eV": 0.84, "onset_of_direct_absorption_at_10_per_μm_eV": 5.66, "direct_absorption_at_589_nm_per_μm": 0, "efficiency_of_an_ideal_solar_cell_0.5_μm_thick_by_direct_absorption_percent": 0.0}, "structure": {"origin_choice": 2, "cell": {"a": 10.707}, "sites": [["Mg", "16c", 0, 0, 0], ["Hg", "16d", 0.5, 0.5, 0.5], ["S", "8b", 0.375, 0.375, 0.375], ["F", "48f", 0.3168, 0.125, 0.125]], "relaxed_in": "r²SCAN", "starting_structure": "a guess, made by putting other elements into another crystal's structure, and relaxing or resizing it with learned potentials"}, "ground_state": {"method": "r²SCAN", "program": "dft", "energy_above_hull_meV_per_atom": 0, "magnetic_order": "none"}, "notes_on_the_results": {"notes": ["Every transition is moved up by 1.04 eV, which makes the least direct gap 4.50 eV, as in HSE06. The band gap in HSE06 is 4.32 eV, and without phonons nothing is absorbed between the two.", "The transition across r²SCAN's least direct gap, at Γ, is forbidden or nearly so: its Kane energy 2|p|²/m is under 0.01 eV. The first transition at that point whose mean Kane energy is 1 eV or more lies 0.67 eV higher.", "Direct absorption that is under 1 per μm, but can still matter in a thick piece, begins at the least direct gap of 4.50 eV.", "Up to 11 eV, the mean ε₂, smoothed by 0.1 eV, has peaks of 4.5 at 6.3 eV and 6.0 at 8.5 eV.", "Spin–orbit coupling, which is left out, narrows the least direct gap by 0.21 eV, and may move the onsets by as much.", "The onsets share the error of HSE06's gap. In our tests on crystals other than halides to which it gave 4 to 6 eV, HSE06 missed 14 measured band gaps by 0.4 eV on average, nearly always too narrow, and 28 edges of absorption by as much, either way."]}, "run_times": {"this_property": ["HSE06 single point with band energies (22 atoms, 16 k-points, bands at 2 k-points): 11 s on 16 vCPUs (AMD EPYC).", "r²SCAN single point with independent-particle optics (22 atoms, 4×4×4 k-mesh, 174 bands, k·p interpolation between the k-points): 36 s on 4 vCPUs (AMD EPYC).", "r²SCAN single point with independent-particle optics (22 atoms, 4×4×4 k-mesh, 1 k-point for the optics, 35 empty bands): 10 s on 4 vCPUs (AMD EPYC).", "Together these used 6.0 vCPU-minutes."]}}